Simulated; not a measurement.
{"subject": "Diffusion of one Mn adatom on monolayer 1T-PtSe₂", "series": ["Adatoms on monolayer 1T-PtSe₂, in which the adatom changes", "Mn adatoms on free-standing monolayers, in which the monolayer changes"], "substrate": "The cell has Pt₁₆Se₃₂ and one adatom, in 14.74 × 14.74 Å at 60°, and is 18.2 Å high. The sheet is free-standing, with no atom held, and its unstrained r²SCAN+rVV10 lattice constant is 3.684 Å. The clean slab was relaxed in each semilocal method, also from one random shake, which found nothing lower by over 0.02 eV.", "method": {"r²SCAN+rVV10": "Plane-wave PAW in the DFT code, with a cutoff of 570 eV (the middle of a smooth one), 2 × 2 k-points centred on Γ, Gaussian smearing of 0.01 eV extrapolated to zero, and a dipole correction. Spin is collinear, with a free moment. Each site and saddle is converged to 0.03 eV/Å on DFT's own forces, and each saddle's DFT curvature along its path is negative or nearly zero, unless a doubt says otherwise. Forces had an SCF tolerance of 1e-6 eV an atom, which is looser than the default. Each energy had the default, and the program's search for lower electronic states.", "rev-vdW-DF2": "Converged in the same way at its own lattice constant (+0.9%), with a cutoff of 420 eV. r²SCAN+rVV10's points didn't give its barriers, so it had a search of its own, from those paths.", "PBEsol": "Converged in the same way at its own lattice constant (+0.4%), with a cutoff of 420 eV. r²SCAN+rVV10's points didn't give its barriers, so it had a search of its own, from those paths.", "HSE06+D3(BJ)": "Single points on r²SCAN+rVV10's structures, at 420 eV, with the search for lower electronic states. D3 has its published weights, under which its coefficients can jump along a path, so the barriers are HSE06's without it. Only each route's highest saddle was repeated.", "search": "The learned potential PET-OMat-S v1.0.0, corrected to this case's 76 r²SCAN+rVV10 points, proposed the structures. From 8 unlike places it found 4 sites and traced 6 paths between sites. Exchange with the surface's atoms isn't covered. Every energy here is DFT's, but which sites a saddle joins, and the stability of each point in other directions, rest on that corrected potential.", "left_out": "The energies have no zero-point or thermal part, and no spin–orbit coupling. The cell is neutral, and the surface has no defects but those named."}, "known_errors": ["Against 87 measured barriers on flat faces, mostly of metals, r²SCAN+rVV10's median error is 26% (0.08 eV), more often too high than too low, which misses our mark of 20%. Between cases that share an adatom or a substrate and differ by over 0.1 eV, it has the right order in 169 of 186 pairs, with a mean error of 47% of the mean difference. The measurements have errors too, and those of different laboratories sometimes differ severalfold. Only 9 of them aren't on metals (Ge(001), Si(001), TiO2(110), graphene), and there the median error is 31% (0.09 eV), or 26% in PBEsol.", "Against 26 measured adsorption energies of metal atoms, nearly all on metals, r²SCAN+rVV10's median error is 26% (0.53 eV; always guessing the measured median gives 15%), and it binds too strongly in 21. That misses our mark of 10%.", "A harder search from other starts, begun on another potential, was made for 10 random cases of this sort. It changed 1 of 8 barriers by over 0.03 eV (+0.03 eV), and 1 more had a value in only one of the searches. Rearranged structures are only met by chance, and it met one over 0.1 eV below the usual search's lowest in none of those cases. In one its lowest site was 0.4 eV (15%) higher.", "In 5 random cases on sheets, a wider cell changed barriers by a mean of 0.01 eV (2% of their mean size) and at most 0.02 eV, and adsorption energies by a mean of 0.03 eV (1% of their mean size) and at most 0.08 eV. In 1 case the larger cell gave no barrier."], "meanings": "An adsorption energy is from the clean slab and the free atom, and is negative where the atom binds. A barrier for hopping is the highest saddle on the lowest route that was found from the adatom's lowest site to a copy of it, less that site's energy. A structure counts as rearranged, and not as a site, if an atom of the slab has left its place, or if the adatom lies over 2 Å below where it would touch the slab from above (by covalent radii).", "doubts": ["Some of these results are doubtful; see the notes after them."], "energies_eV": {"barrier for hopping, in the easiest direction": {"rev-vdW-DF2": 0.31, "PBEsol": 0.314}, "adsorption energy": {"r²SCAN+rVV10": -2.073, "rev-vdW-DF2": -2.15, "PBEsol": -2.664, "HSE06+D3(BJ)": -1.949}, "adsorption energy in the rearranged structure": {"r²SCAN+rVV10": -2.585}}, "not_found": ["The barrier for hopping in the easiest direction isn't given in r²SCAN+rVV10 and HSE06, as r²SCAN+rVV10's lowest route runs below the site from which it starts, by 0.26 eV on the corrected potential, so the atom may be trapped on the way. That route's top lies 0.28 and 0.56 eV above the site."], "agreement_between_methods": ["The barrier for hopping spans 0.004 eV among these 2 methods, or 1% of their mean size.", "The adsorption energy spans 0.715 eV among these 4 methods, or 32% of their mean size.", "They agree on the sign of each energy that more than one of them gives."], "sites_and_saddles_in_r²SCAN+rVV10": {"lowest site": {"nearest_neighbours_A": "1 Se at 2.40, 1 Pt at 2.48, 2 Se at 2.56", "height_over_the_clean_slab's_outermost_atom_A": 0.81, "most_displaced_atom_of_the_slab": "Se, by 0.88 Å", "adatom's_Bader_charge_e": 1.03, "adatom's_Hirshfeld_moment_muB": 4.42, "cell's_moment_muB": 5.0, "highest_filled_and_lowest_empty_level_at_the_sampled_k_points_from_the_vacuum_eV": {"r²SCAN+rVV10": [-4.7, -4.42], "HSE06+D3(BJ)": [-4.95, -4.19]}, "atoms_around_the_adatom_A": "Mn 0.00 0.00 0.00; Se 0.00 -2.38 -0.25; Pt 0.00 0.59 -2.41; Se 1.83 1.56 -0.89; Se -1.83 1.56 -0.89; Se 1.79 -0.74 -3.38; Se -1.79 -0.74 -3.38; Pt 1.84 -2.83 -1.95; Pt -1.84 -2.83 -1.95; Se 3.71 -1.69 -0.76; Se -3.71 -1.69 -0.76"}, "saddle of the hop, whose barrier isn't given": {"energy_over_the_lowest_site_eV": 0.284, "nearest_neighbours_A": "1 Se at 2.33, 1 Pt at 2.50, 1 Se at 2.50, 1 Se at 2.64, 1 Pt at 2.65", "height_over_the_clean_slab's_outermost_atom_A": 0.34, "most_displaced_atom_of_the_slab": "Se, by 1.10 Å, with its neighbours 1 Mn at 2.33, 1 Pt at 2.52 Å", "adatom's_Bader_charge_e": 1.05, "adatom's_Hirshfeld_moment_muB": 4.06, "cell's_moment_muB": 3.82, "highest_filled_and_lowest_empty_level_at_the_sampled_k_points_from_the_vacuum_eV": {"HSE06+D3(BJ)": [-4.91, -4.64]}, "adatom's_rough_share_of_the_motion_along_the_path": 0.13, "atoms_around_the_adatom_A": "Mn 0.00 0.00 0.00; Se 2.22 -0.52 0.44; Pt -0.54 -1.75 -1.70; Se -2.40 -0.65 -0.29; Se -0.43 2.60 -0.21; Pt 1.49 1.55 -1.54; Se -0.34 0.43 -2.88; Pt -2.25 1.51 -1.63; Se -0.48 -3.83 -0.37; Pt 3.35 -1.68 -1.50; Se 1.44 -2.65 -2.82"}, "other site 1": {"energy_over_the_lowest_site_eV": 0.085, "nearest_neighbours_A": "1 Se at 2.37, 1 Se at 2.44, 1 Pt at 2.50, 1 Se at 2.63, 1 Pt at 2.75", "height_over_the_clean_slab's_outermost_atom_A": 0.37, "most_displaced_atom_of_the_slab": "Se, by 1.03 Å, with its neighbours 1 Mn at 2.37, 1 Pt at 2.52, 1 Pt at 2.60 Å", "adatom's_Bader_charge_e": 1.07, "adatom's_Hirshfeld_moment_muB": 4.19, "cell's_moment_muB": 5.0, "highest_filled_and_lowest_empty_level_at_the_sampled_k_points_from_the_vacuum_eV": {"r²SCAN+rVV10": [-4.74, -4.62]}, "atoms_around_the_adatom_A": "Mn 0.00 0.00 0.00; Se 1.39 -1.90 0.25; Se -0.58 2.35 -0.30; Pt 1.30 1.25 -1.73; Se -2.40 -1.07 -0.16; Pt -0.52 -2.26 -1.47; Se -0.48 -0.07 -2.84; Pt -2.37 1.07 -1.61; Se 3.13 2.23 -0.43; Pt 3.15 -2.20 -1.53; Se 3.04 -0.06 -2.83"}, "rearranged structure": {"energy_over_the_lowest_site_eV": -0.512, "nearest_neighbours_A": "1 Se at 2.47, 2 Se at 2.48, 1 Pt at 2.57", "height_over_the_clean_slab's_outermost_atom_A": -0.17, "most_displaced_atom_of_the_slab": "Pt, by 1.43 Å, with its neighbours 2 Se at 2.36, 1 Se at 2.40, 1 Mn at 2.57 Å", "adatom's_Bader_charge_e": 1.1, "adatom's_Hirshfeld_moment_muB": 4.38, "cell's_moment_muB": 5.0, "highest_filled_and_lowest_empty_level_at_the_sampled_k_points_from_the_vacuum_eV": {"r²SCAN+rVV10": [-5.49, -5.09]}, "atoms_around_the_adatom_A": "Mn 0.00 0.00 0.00; Se 2.11 1.22 0.38; Se 0.04 -2.44 0.44; Se -2.09 1.25 0.44; Pt 0.23 0.14 -2.56; Se -1.85 -1.06 -2.56; Se 2.05 -1.38 -2.64; Se -0.17 2.46 -2.64; Pt -1.78 -3.16 -1.13; Pt -3.63 0.04 -1.13; Pt 3.66 -0.03 -1.16; Pt 1.80 3.19 -1.16; Pt 1.89 -3.27 -1.06; Pt -1.89 3.27 -1.06"}}, "in_the_other_searches": {"rev-vdW-DF2": {"lowest site": {"nearest_neighbours_A": "2 Se at 2.41, 1 Pt at 2.51, 1 Se at 2.68, 2 Pt at 2.99", "size_of_the_adatom's_moment_muB": 4.05}, "saddle of the easiest hop": {"nearest_neighbours_A": "1 Se at 2.31, 1 Pt at 2.48, 1 Se at 2.49, 1 Se at 2.61, 1 Pt at 2.62", "size_of_the_adatom's_moment_muB": 3.68}}, "PBEsol": {"lowest site": {"nearest_neighbours_A": "1 Se at 2.44, 2 Se at 2.45, 1 Pt at 2.54", "size_of_the_adatom's_moment_muB": 4.11}, "saddle of the easiest hop": {"nearest_neighbours_A": "1 Se at 2.39, 1 Se at 2.42, 1 Se at 2.43, 1 Pt at 2.55, 1 Se at 2.56, 1 Pt at 2.64, 1 Pt at 2.70", "size_of_the_adatom's_moment_muB": 3.51}}}, "clean_surface": {"band_edges_on_a_Γ_centred_3x3_mesh_from_the_vacuum_eV": {"r²SCAN+rVV10": [-5.95, -4.36], "HSE06+D3(BJ)": [-6.08, -4.12]}, "the_same_at_the_k_points_of_the_adatom's_runs,_which_can_miss_the_edges": {"r²SCAN+rVV10": [-5.95, -4.35], "HSE06+D3(BJ)": [-6.08, -4.12]}}, "free_atom": {"moment_muB": {"r²SCAN+rVV10": 5.0, "rev-vdW-DF2": 5.0, "PBEsol": 5.0, "HSE06+D3(BJ)": 5.0}}, "notes_on_the_results": {"doubts": ["In r²SCAN+rVV10 another search's lowest site relaxed into a rearranged structure, 0.51 eV under its own. So its barriers are those of a metastable adatom.", "The search met a structure in which the atom has gone beneath the surface, or displaced or reacted with its atoms, and which is 0.51 eV lower in r²SCAN+rVV10 and 0.24 eV lower in rev-vdW-DF2. So any barriers are those of a metastable adatom, and the barrier to that structure, which wasn't calculated, may be lower.", "In r²SCAN+rVV10 and rev-vdW-DF2 a path between sites that is lower than the hop leads down into a rearranged structure, on the corrected potential. It wasn't counted as a hop, so the atom may well sink or react before it hops, and no rates are given.", "In r²SCAN+rVV10 the saddle of the hop has partly filled or nearly touching levels, so the energy and moment there may depend on the cell and the k-mesh, and no polaron was sought.", "In PBEsol and HSE06+D3(BJ) the spin differs between a site and its saddle. The barrier assumes that it changes freely, and a crossing of the two states elsewhere on the path could lie higher."]}, "run_times": ["r²SCAN+rVV10 scan of a sheet's lattice constant in the DFT code (3 atoms): 21 s on 8 vCPUs (AMD EPYC).", "r²SCAN+rVV10 relaxation of a clean slab (48 atoms): 189 s on 16 vCPUs (AMD EPYC).", "search for sites and paths on the learned potential PET-OMat-S v1.0.0 (49 atoms): 50 s on 8 vCPUs (Intel Xeon).", "r²SCAN+rVV10 single points that steer the search in the DFT code, 13 runs (49 atoms): 134 to 875 s each on 16 vCPUs (AMD EPYC, AMD EPYC 9755, Intel Xeon, Intel Xeon 6975P-C).", "search for sites and paths on the learned potential PET-OMat-S v1.0.0, corrected to the DFT points so far, 13 runs (49 atoms): 180 to 2,286 s each on 8 vCPUs (AMD EPYC, Intel Xeon).", "search for sites and paths on the learned potential PET-OMat-S v1.0.0, corrected to the DFT points so far, 4 runs (49 atoms): 215 to 1,773 s each on 16 vCPUs (AMD EPYC, Intel Xeon).", "r²SCAN+rVV10 points that settle a minimum, and its search for lower states, in the DFT code, 4 runs (49 atoms): 381 to 1,556 s each on 16 vCPUs (AMD EPYC, Intel Xeon).", "r²SCAN+rVV10 points that settle a saddle, and its search for lower states, in the DFT code, 4 runs (49 atoms): 570 to 4,958 s each on 16 vCPUs (AMD EPYC, Intel Xeon).", "r²SCAN+rVV10 single point of a clean slab, with the search for lower states, in the DFT code (48 atoms): 529 s on 16 vCPUs (Intel Xeon).", "r²SCAN+rVV10 states of a free atom in the DFT code (1 atoms): 38 s on 8 vCPUs (AMD EPYC).", "r²SCAN+rVV10 single point of a clean slab, for its band edges, in the DFT code (48 atoms): 19 s on 32 vCPUs (Intel Xeon).", "rev-vdW-DF2 scan of a sheet's lattice constant in the DFT code (3 atoms): 20 s on 8 vCPUs (AMD EPYC).", "rev-vdW-DF2 relaxation of a clean slab, 2 runs (48 atoms): 35 to 145 s each on 16 vCPUs (Intel Xeon, Intel Xeon Platinum 8488C).", "rev-vdW-DF2 single point of a clean slab, with the search for lower states, in the DFT code (48 atoms): 95 s on 16 vCPUs (Intel Xeon).", "rev-vdW-DF2 states of a free atom in the DFT code (1 atoms): 22 s on 8 vCPUs (AMD EPYC).", "rev-vdW-DF2 points that settle a minimum, and its search for lower states, in the DFT code, 6 runs (49 atoms): 218 to 2,289 s each on 16 vCPUs (AMD EPYC, Intel Xeon).", "rev-vdW-DF2 points that settle a saddle, and its search for lower states, in the DFT code, 7 runs (49 atoms): 227 to 3,806 s each on 16 vCPUs (AMD EPYC, Intel Xeon).", "rev-vdW-DF2 single points that steer the search in the DFT code, 9 runs (49 atoms): 117 to 569 s each on 16 vCPUs (AMD EPYC, AMD EPYC 9755, Intel Xeon).", "PBEsol scan of a sheet's lattice constant in the DFT code (3 atoms): 13 s on 8 vCPUs (AMD EPYC).", "PBEsol relaxation of a clean slab, 2 runs (48 atoms): 21 to 378 s each on 16 vCPUs (AMD EPYC, Intel Xeon).", "PBEsol single point of a clean slab, with the search for lower states, in the DFT code (48 atoms): 104 s on 16 vCPUs (Intel Xeon).", "PBEsol states of a free atom in the DFT code (1 atoms): 10 s on 8 vCPUs (AMD EPYC).", "PBEsol points that settle a minimum, and its search for lower states, in the DFT code, 8 runs (49 atoms): 230 to 773 s each on 16 vCPUs (AMD EPYC, Intel Xeon, Intel Xeon 6975P-C).", "PBEsol points that settle a saddle, and its search for lower states, in the DFT code, 7 runs (49 atoms): 221 to 1,539 s each on 16 vCPUs (AMD EPYC, Intel Xeon).", "PBEsol single points that steer the search in the DFT code, 10 runs (49 atoms): 135 to 473 s each on 16 vCPUs (AMD EPYC, Intel Xeon).", "HSE06+D3(BJ) single point of a clean slab, with the search for lower states, in the DFT code (48 atoms): 36 s on one H100.", "HSE06+D3(BJ) states of a free atom in the DFT code (1 atoms): 39 s on 8 vCPUs (Intel Xeon).", "HSE06+D3(BJ) single point of a clean slab, for its band edges, in the DFT code (48 atoms): 9 s on one H100.", "HSE06+D3(BJ) single points, with the search for lower states, in the DFT code (49 atoms): 83 s on one H100.", "r²SCAN+rVV10 points that settle a minimum, and its search for lower states, in the DFT code (49 atoms): 102 s on one H100.", "PBEsol points that settle a minimum, and its search for lower states, in the DFT code (49 atoms): 33 s on one H100."]}